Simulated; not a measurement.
{"formula": "BaAgAu3", "space_group": "Cmcm", "property": "optical response and colour of a metal", "method": {"name": "r²SCAN", "program": "dft", "known_error": "In our tests on 21 metals, its reflectance near 633 nm missed the measured one by 4 percentage points in the median, but by 19 to 28 in copper, TiN and AuAl₂, and in an earlier test by 38 in VN."}, "notes": ["The spectrum is that of independent particles, without local fields or spin–orbit coupling. The free electrons' damping isn't calculated, but taken as 0.1 eV. The transitions between bands are smeared by 0.1 eV, and their lifetimes, which would smooth peaks and dips, are left out.", "A reflectance is a flat surface's at normal incidence, and the colour is that of its mirror reflection in daylight. They and ε are means over polarisations. The film is free-standing and has that mean ε, and the sunlight is AM1.5G. The sphere is far smaller than the wavelength, and a value for a range is a mean over photon energy.", "r²SCAN puts the filled d bands of Ag and Au too high, so any transitions from them begin too low, in a true metal by some tenths of an eV.", "The lowest plasmon is taken as the first energy at which ε₁ rises through zero with an ε₂ under 2, or under 5 if that zero is sharp."], "structure": {"cell": {"a": 6.9, "b": 11.036, "c": 6.431}, "sites": [["Ba", "4c", 0, 0.2348, 0.25], ["Ag", "4c", 0, 0.9114, 0.25], ["Au", "4c", 0, 0.6665, 0.25], ["Au", "8e", 0.293, 0, 0]], "relaxed_in": "r²SCAN", "starting_structure": "a calculated one from the Alexandria database"}, "values": {"unscreened_plasma_energy_of_free_electrons_eV": 3.32, "least_unscreened_plasma_energy_over_polarisations_eV": 1.88, "polarisation_of_plasmon_and_onset": "along a", "lowest_plasmon_eV": null, "interband_onset_eV": null, "reflectance_percent": {"450 nm": 50, "550 nm": 53, "633 nm": 55, "650 nm": 56}, "permittivity_at_633_nm": {"ε1": -4.1, "ε2": 15}, "interband_ε2": {"0.5 eV": 18, "0.75 eV": 22, "1 eV": 31, "1.25 eV": 35, "1.5 eV": 27, "2 eV": 14, "3 eV": 7.3, "5 eV": 5.1}, "plasmonic_quality_−ε1/ε2_at_633_nm": 0.28, "colour_CIELAB": {"L*": 78, "a*": 1, "b*": 3, "C*": 3}, "sunlight_absorbed_by_an_opaque_piece_percent": 43, "daylight_through_a_10_nm_film_percent": 33, "width_of_hyperbolic_range_eV": 0.16, "absorption_of_a_small_sphere_in_water_um2_per_um3": {"400 to 700 nm": 25, "700 to 1350 nm": 5.3}, "mean_interband_ε2_from_800_to_2500_nm": 28}, "ground_state": {"method": "r²SCAN", "program": "dft", "energy_above_hull_meV_per_atom": 49, "magnetic_order": "none"}, "notes_on_the_results": {"notes": ["The free electrons' plasma energy is 3.32 eV (3.9 along a, 1.9 along b and 3.8 along c). The plasmon is given for light polarised along a, where the crystal conducts best. That polarisation's ε₁ first rises through zero at 0.85 eV, but with an ε₂ of 24 that is too damped to count as a plasmon. That polarisation has no plasmon up to 21 eV. By axis, the lowest plasmons are: none under 8 eV (a zero at 0.85 eV is too damped) along a, none under 8 eV (a zero at 0.31 eV is too damped) along b and 7.38 eV along c.", "Up to 8 eV, the mean ε₂ of the transitions between bands has a local peak of 34 at 1.2 eV. For light polarised along a, the ε₂ of the transitions between bands is already over 1 at 0.3 eV, the lowest energy that is looked at, so no onset is given.", "At 633 nm, depending on the polarisation, it reflects 52% along a, 59% along b and 54% along c, a contrast of 7 points.", "The absorption of a small sphere of it in water has no strong, clear peak between 0.5 and 5 eV, but rises to 81 μm² per μm³ by 5 eV. The sphere's plasmon needs ε₁ near −3.5 and a small ε₂.", "From 0.39 eV to 0.55 eV the crystal is hyperbolic: ε₁ is negative for one polarisation and positive for another, and in both larger in size than ε₂. The loss matters least at 0.46 eV, where ε is −53 + 31i along a, 21 + 13i along b and −65 + 42i along c. Its lower end is set by the positive ε₁, and just beyond it ε is 13 + 14i along b. Its upper end is set by the negative ε₁, and just beyond it ε is −35 + 35i along c."]}, "run_times": {"this_property": ["r²SCAN single point with independent-particle optics (10 atoms, 240 k-points, 120-point k-mesh for the optics, 167 bands, k·p interpolation between the k-points): 1.9 min on 4 vCPUs (AMD EPYC)."]}}